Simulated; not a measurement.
{"formula": "Mo2FeB2", "space_group": "P4/mbm", "property": "relaxed structure and formation energy", "method": {"name": "r²SCAN", "program": "dft", "known_error": "On magnetic metals in our tests, it missed measured formation enthalpies by 0.08 eV per atom and volumes by 2% on average."}, "notes": ["A learned potential took the relaxation's first steps, and DFT finished it. No distortion of lower symmetry was looked for, except any that an order of spins or orbitals brings, so the crystal may be unstable against one.", "The hull is built from a list of measured and predicted phases of these elements, in the same method. Most of those were relaxed by a learned potential and then loosely by DFT, which in a few left the potential's cell as it was.", "In our tests the cohesive energies of 22 transition metals missed by 0.4 eV per atom on average, and a compound carries its elements' errors in proportion.", "The states at the Fermi level are averaged over about 0.1 eV.", "The formation energy is relative to bcc Mo, ferromagnetic bcc Fe and α-rhombohedral B.", "r²SCAN puts the magnetic metals Cr, Fe and Co too low in energy beside many of their compounds, so one that has been made can seem unstable, most of all where that element is among its competing phases. In our tests, the formation energies of CoSb, Co₂P, Zr₂Co, HfCo₂, FeGe, FeSi and Cr₃Si lay about 0.1 to 0.2 eV per atom above measured ones, but those of Pt's alloys with Cr or Fe (CrPt₃, FePt, FePt₃ and Fe₃Pt) lay about as far below.", "r²SCAN can give a metal moments that are too large, or that the real one lacks, and can choose the wrong order."], "caution": "Some of these results are doubtful; see the notes after them.", "structure": {"cell": {"a": 5.797, "c": 3.13}, "sites": [["Mo", "4g", 0.1775, 0.6775, 0], ["Fe", "2b", 0, 0, 0.5], ["B", "4h", 0.3889, 0.8889, 0.5]], "relaxed_in": "r²SCAN", "before_relaxation": {"source": "a calculated one from the Materials Project", "space_group": "P4/mbm", "cell": {"a": 5.776, "c": 3.166}, "sites": [["Mo", "4g", 0.1776, 0.6776, 0], ["Fe", "2b", 0, 0, 0.5], ["B", "4h", 0.3869, 0.8869, 0.5]]}}, "values": {"formation_energy_eV_per_atom": -0.451, "energy_above_hull_meV_per_atom": 0, "cohesive_energy_eV_per_atom": 6.11, "band_gap_eV": 0.0, "states_at_fermi_level_per_eV_per_atom": 0.38, "unenhanced_sommerfeld_coefficient_mJ_per_K2_per_mol_of_atoms": 0.9, "density_g_per_cm3": 8.5, "volume_Å3_per_atom": 10.52, "magnetic_order": "antiferromagnetic", "kind_of_order_is_decided_in_this_method": true, "net_moment_μB_per_formula_unit": 0.0, "dimensions_of_bonding": 3, "is_polar": false, "nearest_neighbours_Å": {"B–B": 1.82, "Mo–B": 2.32, "Fe–B": 2.34}, "neighbours": {"Mo": "6 B (4 at 2.32 and 2 at 2.34 Å), 4 Fe at 2.65 Å and 7 Mo (1 at 2.91, 4 at 3.02 and 2 at 3.13 Å)", "Fe": "4 B at 2.34 Å and 8 Mo at 2.65 Å", "B": "1 B at 1.82 Å, 6 Mo (4 at 2.32 and 2 at 2.34 Å) and 2 Fe at 2.34 Å"}, "shortest_distances_of_other_pairs_Å": {"Fe–Fe": 3.13}, "lowest_mixture_of_other_formulas": [{"formula": "MoB", "space_group": "I4_1/amd", "share_of_atoms": 0.8, "formation_energy_eV_per_atom": -0.525, "structure_is_from": "the Materials Project"}, {"formula": "Fe", "share_of_atoms": 0.2}], "energy_above_that_mixture_meV_per_atom": -31}, "measured": ["Measured: density 8.441 g/cm³.", "Measured: volume 10.60 Å³/atom (diffraction)."], "notes_on_the_results": {"notes": ["Learned potentials relaxed some other structures of this formula and put them higher, and DFT didn't calculate them, so one may still be lower. The nearest is in space group Immm, and is estimated to lie about 35 meV per atom higher.", "The relaxed crystal is itself among the listed phases, one from the Materials Project, and the Materials Project or the COD lists a sample in its space group."]}, "run_times": {"relaxation_and_ground_state": ["r²SCAN single point, 9 runs (10 atoms): from 10 s (80 k-points, spin-polarised) to 46 s (384 k-points, spin-polarised, light settings) on 4 vCPUs, summing to 4.3 min.", "r²SCAN single point, 12 runs (spin-polarised): from 9 s (20 atoms, 192 k-points, light settings) to 24 s (20 atoms, 256 k-points, light settings) on 16 vCPUs, summing to 2.9 min.", "r²SCAN relaxation, 2 runs (spin-polarised, 6 steps): 27 s (20 atoms, 192 k-points) and 59 s (10 atoms, 350 k-points) on 16 vCPUs.", "r²SCAN single point with band energies (20 atoms, 400 k-points, bands at 123 k-points, spin-polarised): 51 s on 16 vCPUs (AMD EPYC).", "Together these used 1.7 vCPU-hours."]}}